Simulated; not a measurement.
{"formula": "CaFeO2Cl", "space_group": "C2/m", "property": "effective masses", "method": {"name": "r²SCAN+U without spin–orbit coupling or phonons, as the bare bands' conductivity masses, averaged over each edge's carriers at 300 K", "program": "The DFT code and BoltzTraP2 26.3.1"}, "notes": ["A carrier's mass is the harmonic mean over directions.", "The distance to the next band is the least at one k-point, among the states within 0.1 eV of the edge.", "The masses are averaged over magnetic domains.", "The moments are held in their order, which a real crystal may have lost at 300 K. Another order, even of nearly the same energy, can halve or double a heavy mass.", "Values are capped at 50 mₑ. A heavier mass is only rough, and the interpolation's noise can make it far too light.", "These masses can depend strongly on the U, and with the same U two codes differed by a quarter in one of our tests. Real carriers in such a crystal may hop as small polarons, which are left out.", "The remaining notes are on the crystal's structure and ground state.", "In our tests on oxides, the gap in r²SCAN with a U missed measured ones by 0.5 eV on average, and was about as often too wide as too narrow.", "r²SCAN+U can choose the wrong magnetic order, or give one to a crystal that really has none."], "caution": "Some of these results are doubtful; see the notes after them.", "values": {"electron_mass_mₑ": 40, "electron_masses_by_direction_mₑ": {"along a": 21, "along b": 40, "normal to the ab plane": "over 50"}, "electron_density_of_states_mass_mₑ": 16, "effective_density_of_conduction_states_at_300_K_per_cm3": 1.6e+21, "distance_to_the_next_conduction_band_of_its_spin_eV": 0.02, "hole_mass_mₑ": 30, "hole_masses_by_direction_mₑ": {"along b": 16, "at 3° from a": 27, "at 3° from the normal to the ab plane": "over 50"}, "hole_density_of_states_mass_mₑ": 15, "effective_density_of_valence_states_at_300_K_per_cm3": 1.5e+21, "distance_to_the_next_valence_band_of_its_spin_eV": 0.38}, "structure": {"cell": {"a": 10.04, "b": 3.821, "c": 8.719, "beta": 103.37}, "sites": [["Ca", "4i", 0.1091, 0, 0.2932], ["Fe", "4i", 0.3632, 0, 1.0006], ["O", "4i", 0.1827, 0, 0.0536], ["O", "4i", 0.4754, 0, 0.8369], ["Cl", "4i", 0.1642, 0, 0.6256]], "relaxed_in": "r²SCAN+U (U = 2.5 eV on Fe)", "starting_structure": "a measured one from the Crystallography Open Database"}, "ground_state": {"method": "r²SCAN+U", "program": "dft", "energy_above_hull_meV_per_atom": 0, "magnetic_order": "antiferromagnetic"}, "notes_on_the_results": {"notes": ["Electrons: 21.0 mₑ along a, 39.9 along b and 550 normal to the ab plane, with a harmonic mean of 40.3. Their density-of-states mass, with all bands and valleys, is 15.8 mₑ. At the edge's own wavevector, the next band of its spin lies 0.16 eV higher. Among the states within 0.1 eV of the edge, that vertical distance falls to about 0.02 eV.", "Holes: 16.5 mₑ along b, 26.9 at 3° from a and 400 at 3° from the normal to the ab plane, with a harmonic mean of 29.9. Their density-of-states mass, with all bands and valleys, is 15.0 mₑ. At the edge's own wavevector, the next band of its spin lies 0.58 eV lower. Among the states within 0.1 eV of the edge, that vertical distance falls to about 0.38 eV.", "The magnetic cell is twice as large as the crystal's primitive cell. That folds the bands, so the next band can be the same one, brought from another wavevector."], "on_the_method": {"known_error": "We have no test on magnets or on bands as narrow as its electrons' and holes', whose masses depend strongly on the functional and the U, and whose real carriers often hop as small polarons."}}, "run_times": {"this_property": ["r²SCAN+U single point with band energies, 4 runs (20 atoms, 140 k-points, spin-polarised): from 39 s (bands at 60 k-points) to 1.7 min (bands at 320 k-points) on 16 vCPUs (AMD EPYC), summing to 4.1 min.", "BoltzTraP2, band interpolation and Boltzmann transport (20 atoms, 16 bands, 106 irreducible k-points): 6 s on 4 vCPUs (AMD EPYC).", "Together these used 65 vCPU-minutes."]}}